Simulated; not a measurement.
{"formula": "LiSrMgAu2", "space_group": "I-4m2", "property": "plasma frequency and Fermi velocity", "method": {"name": "r²SCAN", "program": "The DFT code and BoltzTraP2 26.3.1", "known_error": "In our tests on 28 metals, its plasma frequencies missed the measured ones by 13% in the median and were mostly too high, most of all in the magnets Fe and FeSn, at 1.7 and 2.6 times the measured."}, "notes": ["BoltzTraP2 interpolated the bands from 525 irreducible k-points. The sums over the Fermi surface are at 300 K, without spin–orbit coupling. The plasma frequency is Drude's, unscreened. All electrons are taken to have one mean free path λ, which isn't calculated. Correlations that make electrons heavier are left out."], "structure": {"cell": {"a": 4.227, "c": 12.683}, "sites": [["Li", "2a", 0, 0, 0], ["Sr", "2c", 0, 0.5, 0.25], ["Mg", "2b", 0, 0, 0.5], ["Au", "4f", 0, 0.5, 0.6379]], "relaxed_in": "r²SCAN", "starting_structure": "a calculated one from the Open Quantum Materials Database"}, "values": {"plasma_frequency_eV": 4.97, "rms_fermi_velocity_1e5_m_per_s": 7.16, "resistivity_times_mean_free_path_1e-16_ohm_m2": 15.8, "lowest_plasma_frequency_eV": 4.48, "highest_plasma_frequency_eV": 5.81, "resistivity_times_mean_free_path_along_best_axis_1e-16_ohm_m2": 12.8, "resistivity_times_mean_free_path_along_worst_axis_1e-16_ohm_m2": 17.9}, "ground_state": {"method": "r²SCAN", "program": "dft", "energy_above_hull_meV_per_atom": 0, "magnetic_order": "none"}, "notes_on_the_results": {"notes": ["The plasma frequency is 4.48 eV in the ab plane and 5.81 along c, with a root mean square of 4.97. On their own k-mesh, these sums have 0.42 states per eV and atom at the Fermi level.", "The resistivity times λ is 17.9 × 10⁻¹⁶ Ω m² in the ab plane and 12.8 along c, with a harmonic mean of 15.8."]}, "run_times": {"this_property": ["r²SCAN single point with band energies, 4 runs (5 atoms, 400 k-points): from 9 s (bands at 87 k-points) to 40 s (bands at 320 k-points) on 4 vCPUs, summing to 76 s.", "r²SCAN single point with band energies (5 atoms, 400 k-points, bands at 525 k-points): 5 s on 16 vCPUs (AMD EPYC).", "BoltzTraP2, band interpolation and Boltzmann transport, 3 runs (5 atoms, 5 bands): from 7 s (180 irreducible k-points) to 8 s (525 irreducible k-points) on 4 vCPUs (AMD EPYC), summing to 23 s.", "Together these used 7.9 vCPU-minutes."]}}